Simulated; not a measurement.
{"formula": "Rb4KReO6", "space_group": "C2/m", "property": "orbital make-up of the electronic states", "method": {"name": "r²SCAN, with Löwdin's projections of the states", "program": "our DFT code", "known_error": "In our tests on 61 crystals, our DFT code and VASP agreed within 0.05 eV on a centre and 1 point on a share nine times in ten, but another choice of orbitals often changes a share by 10 to 60% of itself, and typically moves a centre by 0.1 eV, or by 0.3 for an early metal's d and 0.7 for a metal's p."}, "notes": ["Our DFT code projects the states on free atoms' orbitals, made orthogonal by Löwdin's method, and our own script averages over energy, so counts and shares are approximate.", "A shell's centre is the mean energy of the middle 80% of its filled states, over all its element's atoms, and its marks are the means around their 10% and 90% points. Its count includes its share of the bonds, so a formally empty shell has one too.", "What a shell has below the lowest energy that is counted, as in the 2s bands of N, O and F, is left out, so its count can be short.", "Energies are from the valence-band top, and states are counted down to −12 eV, or −17 for Rb 4p and K 3p. A shell may have gaps between its marks, so its centre is a mean and needn't be a level. Weight in a distant band can pull a mark far out, and the centre too.", "The shares of the highest filled and the lowest empty state are means over any states that are degenerate with them. Those within 0.3 eV can differ, since a flatter band nearby can outweigh that state.", "The rest of the states lies in shells that aren't named, such as most elements' outer s, or in no orbital, as between the atoms. Most metals' empty p shells aren't projected on, so their neighbours' counts and shares take in part of that weight.", "These states are calculated without spin–orbit coupling, which would split Rb 4p and Re 5d.", "The remaining notes are on the crystal's structure and ground state.", "The gap in r²SCAN is typically 20 to 30% too narrow, by our tests."], "structure": {"cell": {"a": 6.609, "b": 11.369, "c": 6.394, "beta": 112.99}, "sites": [["Rb", "4g", 0, 0.3304, 0], ["Rb", "4h", 0, 0.1664, 0.5], ["K", "2a", 0, 0, 0], ["Re", "2d", 0, 0.5, 0.5], ["O", "4i", 0.3308, 0, 0.6796], ["O", "8j", 0.186, 0.3821, 0.691]], "relaxed_in": "r²SCAN", "starting_structure": "a calculated one from the Open Quantum Materials Database"}, "values": {"filled_shells": {"Rb 4p": {"electrons_per_atom": 5.9, "centre_eV": -9.96, "lower_mark_eV": -10.6, "upper_mark_eV": -9.4}, "K 3p": {"electrons_per_atom": 6.0, "centre_eV": -12.86, "lower_mark_eV": -13.1, "upper_mark_eV": -12.5}, "Re 5d": {"electrons_per_atom": 3.8, "centre_eV": -4.18, "lower_mark_eV": -4.5, "upper_mark_eV": -3.9}, "O 2p": {"electrons_per_atom": 5.0, "centre_eV": -1.6, "lower_mark_eV": -4.3, "upper_mark_eV": -0.1}}, "shares_within_0.3_eV_of_the_valence_band_top_percent": {"O 2p": 97, "the rest": 3}, "shares_within_0.3_eV_of_the_conduction_band_bottom_percent": {"Re 5d": 50, "O 2p": 36, "the rest": 14}, "shares_of_the_highest_filled_state_percent": {"O 2p": 97, "the rest": 3}, "shares_of_the_lowest_empty_state_percent": {"Re 5d": 48, "O 2p": 29, "the rest": 22}}, "ground_state": {"method": "r²SCAN", "program": "our DFT code", "energy_above_hull_meV_per_atom": 3, "magnetic_order": "none"}, "notes_on_the_results": {"notes": ["The highest energy at which Rb 4p holds most of the states is −9.35 eV, and the next band begins 4.70 eV above that. The highest energy at which K 3p holds most of the states is −12.50 eV, and the next band begins 1.70 eV above that."]}, "run_times": {"this_property": ["Our DFT code, r²SCAN single point with density of states (12 atoms, 5×5×5 k-mesh, 1,210-point k-mesh for the density of states): 29 s on 16 vCPUs (AMD EPYC)."]}}